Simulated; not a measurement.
{"formula": "AgC5O3NH4S", "space_group": "C2", "property": "infrared spectrum", "method": {"name": "r²SCAN+rVV10, from the harmonic vibrations at Γ and the Born charges, with the response to a field in r²SCAN", "program": "dft", "known_error": "In our tests of r²SCAN on 200 measured infrared and Raman lines of 41 crystals, half of the frequencies were within 1.6% and nine in ten within 7%, soft ones worst, but no intensity was compared with a measurement."}, "notes": ["By symmetry, the optical modes are 43A + 44B, seen in both Raman and infrared spectra.", "Only a few kinds of bond are examined in naming a mode's motion, so it may also stretch others.", "The lines are at their harmonic, transverse frequencies. Stability away from Γ wasn't calculated. Intensities are areas, averaged over directions and for a mole of the formula as it's written. A relative one has the largest as 100. Brackets give the direction of the field that is absorbed. Only the main shares of the kinetic energy are given.", "Harmonic stretches of bonds to H lie several per cent above the real ones.", "The remaining notes are on the crystal's structure and ground state.", "r²SCAN+rVV10 puts Cu's and Ag's filled d levels too high, so such a compound's gap is typically 0.6 to 1.1 eV too narrow, and can close."], "caution": "Some of these results are doubtful; see the notes after them.", "values": {"infrared_active_lines": 87, "strongest_line_cm-1": 1179, "its_intensity_km_per_mol": 660, "total_intensity_km_per_mol": 2913, "highest_polar_longitudinal_frequency_cm-1": 3214, "lines": [{"frequency_cm-1": 29, "symmetry": "B (⊥ b)", "relative_intensity": 1, "raman_active": true, "kinetic_energy": "Ag 74%"}, {"frequency_cm-1": 33, "symmetry": "A (∥ b)", "relative_intensity": 2, "raman_active": true, "kinetic_energy": "Ag 55%, O 28%"}, {"frequency_cm-1": 41, "symmetry": "B (⊥ b)", "relative_intensity": 1, "raman_active": true, "kinetic_energy": "O 49%, Ag 24%, S 19%"}, {"frequency_cm-1": 52, "symmetry": "B (⊥ b)", "relative_intensity": 0, "raman_active": true, "kinetic_energy": "Ag 53%, O 24%"}, {"frequency_cm-1": 74, "symmetry": "B (⊥ b)", "relative_intensity": 0, "raman_active": true, "kinetic_energy": "O 42%, Ag 39%"}, {"frequency_cm-1": 75, "symmetry": "A (∥ b)", "relative_intensity": 1, "raman_active": true, "kinetic_energy": "Ag 40%, O 38%"}, {"frequency_cm-1": 79, "symmetry": "A (∥ b)", "relative_intensity": 0, "raman_active": true, "kinetic_energy": "O 67%"}, {"frequency_cm-1": 89, "symmetry": "B (⊥ b)", "relative_intensity": 0, "raman_active": true, "kinetic_energy": "C 39%, O 39%", "motion": "turns C₅H₄O₃NS groups"}, {"frequency_cm-1": 103, "symmetry": "A (∥ b)", "relative_intensity": 1, "raman_active": true, "kinetic_energy": "C 41%, O 29%", "motion": "shifts C₅H₄O₃NS groups"}, {"frequency_cm-1": 121, "symmetry": "A (∥ b)", "relative_intensity": 2, "raman_active": true, "kinetic_energy": "Ag 32%, C 24%, O 24%"}, {"frequency_cm-1": 126, "symmetry": "B (⊥ b)", "relative_intensity": 1, "raman_active": true, "kinetic_energy": "C 40%, O 27%"}, {"frequency_cm-1": 132, "symmetry": "B (⊥ b)", "relative_intensity": 0, "raman_active": true, "kinetic_energy": "O 37%, Ag 32%"}, {"frequency_cm-1": 154, "symmetry": "A (∥ b)", "relative_intensity": 0, "raman_active": true, "kinetic_energy": "O 39%, C 35%"}, {"frequency_cm-1": 160, "symmetry": "A (∥ b)", "relative_intensity": 0, "raman_active": true, "kinetic_energy": "C 37%, N 28%, O 25%"}, {"frequency_cm-1": 174, "symmetry": "A (∥ b)", "relative_intensity": 0, "raman_active": true, "kinetic_energy": "O 46%, C 36%", "motion": "bends C₅H₄O₃NS groups"}, {"frequency_cm-1": 176, "symmetry": "B (⊥ b)", "relative_intensity": 0, "raman_active": true, "kinetic_energy": "C 65%", "motion": "bends C₅H₄O₃NS groups"}, {"frequency_cm-1": 179, "symmetry": "A (∥ b)", "relative_intensity": 0, "raman_active": true, "kinetic_energy": "C 75%, H 15%", "motion": "turns C₅H₄O₃NS groups"}, {"frequency_cm-1": 199, "symmetry": "B (⊥ b)", "relative_intensity": 0, "raman_active": true, "kinetic_energy": "C 38%, O 26%, N 17%", "motion": "bends C₅H₄O₃NS groups"}, {"frequency_cm-1": 204, "symmetry": "B (⊥ b)", "relative_intensity": 3, "raman_active": true, "kinetic_energy": "Ag 45%, O 27%"}, {"frequency_cm-1": 227, "symmetry": "B (⊥ b)", "relative_intensity": 0, "raman_active": true, "kinetic_energy": "O 37%, C 37%", "motion": "bends C₅H₄O₃NS groups"}, {"frequency_cm-1": 240, "symmetry": "A (∥ b)", "relative_intensity": 0, "raman_active": true, "kinetic_energy": "C 42%, O 31%", "motion": "bends C₅H₄O₃NS groups"}, {"frequency_cm-1": 307, "symmetry": "A (∥ b)", "relative_intensity": 0, "raman_active": true, "kinetic_energy": "O 38%, C 34%, N 16%", "motion": "bends C₅H₄O₃NS groups"}, {"frequency_cm-1": 314, "symmetry": "B (⊥ b)", "relative_intensity": 2, "raman_active": true, "kinetic_energy": "O 41%, C 30%, N 19%", "motion": "bends C₅H₄O₃NS groups"}, {"frequency_cm-1": 347, "symmetry": "A (∥ b)", "relative_intensity": 0, "raman_active": true, "kinetic_energy": "O 39%, C 36%", "motion": "bends C₅H₄O₃NS groups"}, {"frequency_cm-1": 363, "symmetry": "B (⊥ b)", "relative_intensity": 3, "raman_active": true, "kinetic_energy": "C 42%, O 29%", "motion": "bends C₅H₄O₃NS groups"}, {"frequency_cm-1": 372, "symmetry": "B (⊥ b)", "relative_intensity": 0, "raman_active": true, "kinetic_energy": "O 60%, C 30%", "motion": "bends C₅H₄O₃NS groups"}, {"frequency_cm-1": 382, "symmetry": "A (∥ b)", "relative_intensity": 3, "raman_active": true, "kinetic_energy": "O 65%, C 26%", "motion": "bends C₅H₄O₃NS groups"}, {"frequency_cm-1": 426, "symmetry": "A (∥ b)", "relative_intensity": 0, "raman_active": true, "kinetic_energy": "C 72%, H 28%", "motion": "bends C₅H₄O₃NS groups"}, {"frequency_cm-1": 427, "symmetry": "B (⊥ b)", "relative_intensity": 0, "raman_active": true, "kinetic_energy": "C 72%, H 28%", "motion": "bends C₅H₄O₃NS groups"}, {"frequency_cm-1": 486, "symmetry": "A (∥ b)", "relative_intensity": 0, "raman_active": true, "kinetic_energy": "O 56%, C 24%", "motion": "bends C₅H₄O₃NS groups"}, {"frequency_cm-1": 491, "symmetry": "B (⊥ b)", "relative_intensity": 0, "raman_active": true, "kinetic_energy": "O 59%, C 20%", "motion": "bends C₅H₄O₃NS groups"}, {"frequency_cm-1": 540, "symmetry": "B (⊥ b)", "relative_intensity": 3, "raman_active": true, "kinetic_energy": "O 67%, S 24%", "motion": "bends C₅H₄O₃NS groups"}, {"frequency_cm-1": 542, "symmetry": "A (∥ b)", "relative_intensity": 4, "raman_active": true, "kinetic_energy": "O 68%, S 24%", "motion": "bends C₅H₄O₃NS groups"}, {"frequency_cm-1": 566, "symmetry": "B (⊥ b)", "relative_intensity": 14, "raman_active": true, "kinetic_energy": "C 37%, O 27%", "motion": "bends C₅H₄O₃NS groups"}, {"frequency_cm-1": 571, "symmetry": "A (∥ b)", "relative_intensity": 4, "raman_active": true, "kinetic_energy": "C 34%, O 33%", "motion": "bends C₅H₄O₃NS groups"}, {"frequency_cm-1": 603, "symmetry": "B (⊥ b)", "relative_intensity": 43, "raman_active": true, "kinetic_energy": "S 40%, O 36%, C 16%", "motion": "bends C₅H₄O₃NS groups"}, {"frequency_cm-1": 609, "symmetry": "A (∥ b)", "relative_intensity": 0, "raman_active": true, "kinetic_energy": "O 38%, S 36%, C 18%", "motion": "bends C₅H₄O₃NS groups"}, {"frequency_cm-1": 669, "symmetry": "A (∥ b)", "relative_intensity": 0, "raman_active": true, "kinetic_energy": "C 89%", "motion": "bends C₅H₄O₃NS groups"}, {"frequency_cm-1": 670, "symmetry": "B (⊥ b)", "relative_intensity": 0, "raman_active": true, "kinetic_energy": "C 89%", "motion": "bends C₅H₄O₃NS groups"}, {"frequency_cm-1": 745, "symmetry": "B (⊥ b)", "relative_intensity": 2, "raman_active": true, "kinetic_energy": "C 57%, N 16%"}, {"frequency_cm-1": 745, "symmetry": "A (∥ b)", "relative_intensity": 0, "raman_active": true, "kinetic_energy": "C 53%, S 16%"}, {"frequency_cm-1": 752, "symmetry": "A (∥ b)", "relative_intensity": 0, "raman_active": true, "kinetic_energy": "C 64%, N 19%, H 16%", "motion": "bends C₅H₄O₃NS groups"}, {"frequency_cm-1": 752, "symmetry": "B (⊥ b)", "relative_intensity": 2, "raman_active": true, "kinetic_energy": "C 64%, N 18%", "motion": "bends C₅H₄O₃NS groups"}, {"frequency_cm-1": 849, "symmetry": "A (∥ b)", "relative_intensity": 2, "raman_active": true, "kinetic_energy": "H 72%, C 26%", "motion": "bends C₅H₄O₃NS groups"}, {"frequency_cm-1": 853, "symmetry": "B (⊥ b)", "relative_intensity": 12, "raman_active": true, "kinetic_energy": "H 73%, C 24%", "motion": "bends C₅H₄O₃NS groups"}, {"frequency_cm-1": 925, "symmetry": "A (∥ b)", "relative_intensity": 0, "raman_active": true, "kinetic_energy": "H 83%, C 17%", "motion": "bends C₅H₄O₃NS groups"}, {"frequency_cm-1": 933, "symmetry": "B (⊥ b)", "relative_intensity": 0, "raman_active": true, "kinetic_energy": "H 83%, C 17%", "motion": "bends C₅H₄O₃NS groups"}, {"frequency_cm-1": 995, "symmetry": "B (⊥ b)", "relative_intensity": 0, "raman_active": true, "kinetic_energy": "H 76%, C 23%", "motion": "bends C₅H₄O₃NS groups"}, {"frequency_cm-1": 998, "symmetry": "A (∥ b)", "relative_intensity": 0, "raman_active": true, "kinetic_energy": "H 75%, C 23%", "motion": "bends C₅H₄O₃NS groups"}, {"frequency_cm-1": 1020, "symmetry": "B (⊥ b)", "relative_intensity": 38, "raman_active": true, "kinetic_energy": "O 69%", "motion": "stretches S–O symmetrically"}, {"frequency_cm-1": 1024, "symmetry": "A (∥ b)", "relative_intensity": 1, "raman_active": true, "kinetic_energy": "O 66%", "motion": "stretches S–O symmetrically"}, {"frequency_cm-1": 1031, "symmetry": "B (⊥ b)", "relative_intensity": 0, "raman_active": true, "kinetic_energy": "H 71%, C 28%", "motion": "bends C₅H₄O₃NS groups"}, {"frequency_cm-1": 1032, "symmetry": "A (∥ b)", "relative_intensity": 0, "raman_active": true, "kinetic_energy": "H 60%, C 31%", "motion": "bends C₅H₄O₃NS groups"}, {"frequency_cm-1": 1038, "symmetry": "A (∥ b)", "relative_intensity": 0, "raman_active": true, "kinetic_energy": "C 44%, N 33%"}, {"frequency_cm-1": 1044, "symmetry": "B (⊥ b)", "relative_intensity": 8, "raman_active": true, "kinetic_energy": "C 47%, N 37%"}, {"frequency_cm-1": 1083, "symmetry": "B (⊥ b)", "relative_intensity": 0, "raman_active": true, "kinetic_energy": "C 50%, H 45%", "motion": "bends C₅H₄O₃NS groups"}, {"frequency_cm-1": 1083, "symmetry": "A (∥ b)", "relative_intensity": 0, "raman_active": true, "kinetic_energy": "C 50%, H 46%", "motion": "bends C₅H₄O₃NS groups"}, {"frequency_cm-1": 1098, "symmetry": "B (⊥ b)", "relative_intensity": 0, "raman_active": true, "kinetic_energy": "H 65%, C 26%", "motion": "bends C₅H₄O₃NS groups"}, {"frequency_cm-1": 1100, "symmetry": "A (∥ b)", "relative_intensity": 0, "raman_active": true, "kinetic_energy": "H 66%, C 27%", "motion": "bends C₅H₄O₃NS groups"}, {"frequency_cm-1": 1136, "symmetry": "B (⊥ b)", "relative_intensity": 18, "raman_active": true, "kinetic_energy": "C 68%, H 20%"}, {"frequency_cm-1": 1136, "symmetry": "A (∥ b)", "relative_intensity": 0, "raman_active": true, "kinetic_energy": "C 69%, H 19%"}, {"frequency_cm-1": 1168, "symmetry": "B (⊥ b)", "relative_intensity": 6, "raman_active": true, "kinetic_energy": "O 53%, S 43%", "motion": "stretches S–O antisymmetrically"}, {"frequency_cm-1": 1179, "symmetry": "A (∥ b)", "relative_intensity": 100, "raman_active": true, "kinetic_energy": "O 54%, S 43%", "motion": "stretches S–O antisymmetrically"}, {"frequency_cm-1": 1207, "symmetry": "B (⊥ b)", "relative_intensity": 83, "raman_active": true, "kinetic_energy": "O 52%, S 40%", "motion": "stretches S–O antisymmetrically"}, {"frequency_cm-1": 1214, "symmetry": "A (∥ b)", "relative_intensity": 18, "raman_active": true, "kinetic_energy": "O 42%, S 31%, H 21%", "motion": "stretches S–O antisymmetrically"}, {"frequency_cm-1": 1234, "symmetry": "B (⊥ b)", "relative_intensity": 8, "raman_active": true, "kinetic_energy": "H 70%, C 22%", "motion": "bends C₅H₄O₃NS groups"}, {"frequency_cm-1": 1244, "symmetry": "A (∥ b)", "relative_intensity": 0, "raman_active": true, "kinetic_energy": "H 53%, C 17%, O 16%"}, {"frequency_cm-1": 1309, "symmetry": "A (∥ b)", "relative_intensity": 0, "raman_active": true, "kinetic_energy": "C 68%, N 22%"}, {"frequency_cm-1": 1311, "symmetry": "B (⊥ b)", "relative_intensity": 0, "raman_active": true, "kinetic_energy": "C 69%, N 24%", "motion": "stretches C–N antisymmetrically"}, {"frequency_cm-1": 1336, "symmetry": "B (⊥ b)", "relative_intensity": 0, "raman_active": true, "kinetic_energy": "H 64%, C 29%", "motion": "bends C₅H₄O₃NS groups"}, {"frequency_cm-1": 1337, "symmetry": "A (∥ b)", "relative_intensity": 0, "raman_active": true, "kinetic_energy": "H 61%, C 30%", "motion": "bends C₅H₄O₃NS groups"}, {"frequency_cm-1": 1437, "symmetry": "A (∥ b)", "relative_intensity": 13, "raman_active": true, "kinetic_energy": "H 46%, C 43%"}, {"frequency_cm-1": 1438, "symmetry": "B (⊥ b)", "relative_intensity": 4, "raman_active": true, "kinetic_energy": "H 46%, C 43%"}, {"frequency_cm-1": 1501, "symmetry": "A (∥ b)", "relative_intensity": 0, "raman_active": true, "kinetic_energy": "C 50%, H 45%"}, {"frequency_cm-1": 1504, "symmetry": "B (⊥ b)", "relative_intensity": 3, "raman_active": true, "kinetic_energy": "C 50%, H 45%"}, {"frequency_cm-1": 1583, "symmetry": "A (∥ b)", "relative_intensity": 1, "raman_active": true, "kinetic_energy": "C 82%", "motion": "stretches C–C"}, {"frequency_cm-1": 1583, "symmetry": "B (⊥ b)", "relative_intensity": 0, "raman_active": true, "kinetic_energy": "C 82%", "motion": "stretches C–C"}, {"frequency_cm-1": 1619, "symmetry": "A (∥ b)", "relative_intensity": 0, "raman_active": true, "kinetic_energy": "C 83%", "motion": "stretches C–C"}, {"frequency_cm-1": 1621, "symmetry": "B (⊥ b)", "relative_intensity": 11, "raman_active": true, "kinetic_energy": "C 83%", "motion": "stretches C–C"}, {"frequency_cm-1": 3176, "symmetry": "B (⊥ b)", "relative_intensity": 3, "raman_active": true, "kinetic_energy": "H 92%", "motion": "stretches C–H"}, {"frequency_cm-1": 3177, "symmetry": "A (∥ b)", "relative_intensity": 0, "raman_active": true, "kinetic_energy": "H 92%", "motion": "stretches C–H"}, {"frequency_cm-1": 3191, "symmetry": "A (∥ b)", "relative_intensity": 0, "raman_active": true, "kinetic_energy": "H 92%", "motion": "stretches C–H"}, {"frequency_cm-1": 3192, "symmetry": "B (⊥ b)", "relative_intensity": 3, "raman_active": true, "kinetic_energy": "H 92%", "motion": "stretches C–H"}, {"frequency_cm-1": 3198, "symmetry": "A (∥ b)", "relative_intensity": 0, "raman_active": true, "kinetic_energy": "H 91%", "motion": "stretches C–H"}, {"frequency_cm-1": 3199, "symmetry": "B (⊥ b)", "relative_intensity": 0, "raman_active": true, "kinetic_energy": "H 91%", "motion": "stretches C–H"}, {"frequency_cm-1": 3213, "symmetry": "A (∥ b)", "relative_intensity": 0, "raman_active": true, "kinetic_energy": "H 92%", "motion": "stretches C–H"}, {"frequency_cm-1": 3214, "symmetry": "B (⊥ b)", "relative_intensity": 0, "raman_active": true, "kinetic_energy": "H 92%", "motion": "stretches C–H"}]}, "structure": {"cell": {"a": 14.829, "b": 5.332, "c": 7.956, "beta": 95.23}, "sites": [["Ag", "2a", 0, 0, 0], ["Ag", "2b", 0, 0.1071, 0.5], ["C", "4c", 0.1434, 0.2584, 0.2575], ["C", "4c", 0.165, 0.8707, 0.3848], ["C", "4c", 0.2174, 0.5429, 0.7646], ["C", "4c", 0.2278, 0.2491, 0.1952], ["C", "4c", 0.2498, 0.3485, 0.6707], ["O", "4c", 0.0474, 0.6415, 0.6889], ["O", "4c", 0.0889, 0.2583, 0.8448], ["O", "4c", 0.1078, 0.6678, 0.9853], ["N", "4c", 0.1132, 0.075, 0.3532], ["H", "4c", 0.0988, 0.4172, 0.2314], ["H", "4c", 0.1358, 0.7252, 0.4582], ["H", "4c", 0.2092, 0.1828, 0.6425], ["H", "4c", 0.2499, 0.9005, 0.8817], ["S", "4c", 0.105, 0.528, 0.8264]], "relaxed_in": "r²SCAN+rVV10", "starting_structure": "a measured one from the Crystallography Open Database"}, "ground_state": {"method": "r²SCAN+rVV10", "program": "dft", "energy_above_hull_meV_per_atom": 286, "magnetic_order": "none"}, "notes_on_the_results": {"notes": ["The second strongest line, at 1207 cm⁻¹, is 83% as strong as the strongest, so a small error could make them change places.", "The Born charges, as means over directions and each element's atoms, are 1.20 for Ag, −0.04 for C, −1.46 for O, −0.45 for N, 0.16 for H and 3.20 for S. A line's dipole needn't follow from the mean Born charges, since their principal values run from 0.83 to 1.71 for Ag, from −0.74 to 0.41 for C and from −2.53 to −0.96 for O.", "The polar mode at 33 cm⁻¹ is so soft that a small error in the forces would move it far."]}, "run_times": {"this_property": ["r²SCAN+rVV10 finite-difference Γ-point phonons with their ground state (30 atoms, 50 k-points): 21 min on 16 vCPUs (Intel Xeon).", "r²SCAN DFPT permittivity and Born charges with their ground state (30 atoms, 50 k-points, further k-points of its own for the field's response): 12 s on 16 vCPUs (AMD EPYC).", "Together these used 5.6 vCPU-hours."]}}